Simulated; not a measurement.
{"material": "amorphous SiO₂/largely crystalline HfO₂ with an oxide layer of 75% Nb and 25% Li", "family": "dipole layers between amorphous silica and largely crystalline hafnia", "design": {"dopant": "Li", "codopant": "Nb", "share": 75}, "added_cations_1e14_per_cm2": {"Li": 1.81, "Nb": 5.44}, "method": "Learned potentials made this structure. NEP89 quenched the two films, and PET-MAD relaxed them, and then, with every mass set to 25 u, melted the middle of the stack at 5000 K, held it at 3200 K for 4.5 ps, cooled it to 1400 K in 9 ps and then to 100 K, and relaxed it. r²SCAN at 500 eV (PAW, Γ point, dipole correction) then relaxed it for up to 12 steps, towards 0.12 eV/Å. Atoms tagged 0 stayed where the potentials put them, and those tagged 2 moved as one body. The undoped stacks' and crystalline oxides' values were calculated beforehand in the DFT code, with the same PAW files. A threshold shift is the vacuum step of a blank, which is the same stack with a layer of HfO₂, less this stack's.", "check_against_measurements": "This method missed its check: for six elements, differences between mean shifts were 0.32 V off, where 0.25 was allowed and predicting no change gives 0.44. That supports a large change's direction, and not its size. The other quantities are unchecked. No measured shift was compared for Li. No measured shift was compared for Nb.", "limits": "There is no silicon channel, gate metal or fixed charge, and the layer was put at the interface by hand. The potentials have no explicit long-range electrostatics. PET-MAD's energies favour large dipoles more than r²SCAN's do, so it probably exaggerates differences between layers. The slab's free faces can set its gap. The melt's height is fixed by an assumed volume for each oxide, which the added thickness mostly repeats.", "note": "This is one small glass. Its step scatters from glass to glass by 0.6 to 1.2 V, depending on the layer, so only the mean of many is a prediction. A state's shares are as the DFT code divides it among the atoms, and another division would give other shares.", "zero_of_the_shifts": "The blank only adds HfO₂ to HfO₂, which should shift nothing, yet its vacuum step lies 0.26 ± 0.05 V from that of the stack with no layer, for an unknown cause. So the zero of these shifts is unsure by about that much, and those from the blank were mostly more negative than the measured ones.", "threshold_shift_of_all_cells_V": {"mean": -0.38, "standard_error": 0.066, "cells": 128, "mean_from_the_stack_with_no_layer": -0.116}, "r2SCAN": {"vacuum_step_hafnia_less_silica_eV": -1.253, "slab_gap_eV": 2.212, "highest_filled_state_shares": {"O": 0.93, "Si": 0.05, "Hf": 0.0, "Nb": 0.0, "Li": 0.02}, "lowest_empty_state_shares": {"O": 0.32, "Si": 0.0, "Hf": 0.06, "Nb": 0.61, "Li": 0.0}, "threshold_shift_V": -0.588, "largest_force_left_eV_per_angstrom": 0.079, "dopants": {"Li": {"effective_coordination_number": 2.76, "oxygen_bond_angstrom": 1.871, "share_of_its_oxygens_on_Si": 0.8, "share_of_its_oxygens_on_Hf": 0.0}, "Nb": {"effective_coordination_number": 4.53, "oxygen_bond_angstrom": 1.913, "share_of_its_oxygens_on_Si": 0.38, "share_of_its_oxygens_on_Hf": 0.54}}, "Si_O_Si_bridges": 42, "oxygens_on_one_Si": 12, "O_O_bonds": 0}, "structure_from_the_learned_potentials": {"cell_angstrom": [10.5, 10.5, 29.0], "elements": "O Si O Si O O Si Si O Si O Si O O O O Si O O O O Si Si O O O Si O O O O O Si O O O O Si O O O O Si O O Si Si Si O O O Si O O Si O O O O O O Si Si O O O O O Si Si Si Si O Hf O O Hf O O O Hf Hf O O O Hf O Hf O Hf O O Hf O O O O Hf O O O O O Hf Hf O O Hf Hf O O Hf Hf O Hf O O Hf O O O O O O O O Hf O Hf O Hf O O O O O O Hf O O O Hf Hf Hf Nb Nb O O O O Li O O O Nb O O Li Nb O O O Nb O O O Nb O", "tags": "001110000111110001010111100110010101011101101011111100110110000000000011112222222112121111212222121111112121222222222121111222211122121211112111111111111111111111111111", "positions_angstrom": [[10.264, 2.8, 5.337], [2.263, 7.018, 6.882], [8.187, 3.763, 16.287], [8.21, 9.373, 11.218], [3.778, 6.247, 10.761], [3.798, 2.827, 8.127], [10.419, 5.594, 7.377], [8.931, 3.667, 5.846], [3.517, 6.931, 5.879], [5.655, 2.435, 15.764], [5.81, 1.175, 10.275], [3.083, 3.086, 9.524], [6.129, 2.545, 12.442], [4.371, 9.511, 10.4], [2.628, 7.058, 8.462], [5.298, 7.05, 7.703], [6.586, 6.3, 8.295], [4.355, 1.561, 15.292], [7.691, 7.498, 8.36], [8.787, 6.051, 10.326], [1.378, 5.684, 6.699], [0.206, 1.806, 14.104], [5.316, 6.134, 11.173], [9.174, 2.668, 9.962], [10.404, 0.586, 10.216], [4.754, 1.205, 6.185], [3.985, 2.627, 6.522], [6.879, 9.227, 10.335], [9.689, 0.879, 15.049], [5.816, 10.239, 8.156], [1.142, 0.468, 5.968], [5.581, 3.027, 17.286], [9.658, 3.0, 8.408], [3.118, 9.301, 13.02], [2.437, 2.69, 5.974], [4.169, 3.172, 10.73], [10.167, 6.987, 8.154], [6.363, 3.945, 13.249], [2.324, 4.497, 9.479], [5.64, 5.062, 12.351], [7.506, 3.908, 5.06], [1.943, 9.852, 10.842], [5.72, 10.151, 9.753], [3.308, 9.922, 7.278], [10.239, 1.924, 12.503], [5.055, 7.336, 6.115], [1.355, 0.341, 9.68], [9.007, 7.229, 9.334], [6.137, 5.853, 9.812], [8.33, 0.476, 11.5], [9.345, 8.608, 10.304], [5.028, 1.99, 11.415], [1.452, 8.335, 6.374], [1.031, 9.946, 8.374], [2.455, 6.128, 9.832], [2.234, 1.699, 9.754], [5.306, 8.948, 5.892], [1.18, 6.551, 10.651], [5.736, 3.683, 14.716], [5.923, 6.235, 5.25], [10.247, 4.506, 8.56], [1.723, 9.815, 6.952], [6.281, 4.722, 5.821], [6.855, 5.044, 7.31], [4.933, 3.802, 5.893], [8.547, 2.899, 7.229], [9.44, 5.187, 6.156], [0.447, 2.175, 7.822], [0.943, 2.064, 6.253], [4.836, 10.209, 6.85], [3.379, 9.978, 11.585], [9.5, 1.517, 11.113], [7.634, 0.277, 20.295], [0.746, 8.945, 18.109], [0.639, 6.428, 23.877], [0.634, 8.87, 23.938], [9.388, 2.482, 23.516], [2.384, 6.477, 21.918], [4.134, 6.427, 23.875], [2.386, 1.23, 21.934], [2.384, 7.723, 23.507], [3.965, 4.001, 18.367], [2.308, 2.818, 18.074], [9.385, 9.202, 22.125], [7.997, 8.728, 12.716], [5.887, 2.482, 23.516], [4.069, 0.021, 20.309], [5.819, 1.279, 19.814], [10.374, 6.112, 14.112], [2.503, 6.736, 19.817], [5.882, 6.481, 21.917], [2.334, 5.291, 18.461], [0.638, 5.064, 22.4], [2.385, 3.948, 22.119], [7.636, 8.87, 23.94], [0.636, 3.626, 23.934], [8.503, 1.893, 17.988], [9.385, 7.726, 23.508], [6.699, 5.603, 18.02], [5.51, 7.875, 17.775], [2.757, 7.813, 17.902], [9.228, 4.693, 18.628], [0.4, 2.466, 19.639], [9.334, 6.514, 19.79], [4.136, 10.316, 22.416], [0.626, 10.499, 20.282], [9.388, 6.478, 21.921], [4.16, 7.117, 16.318], [7.637, 10.318, 22.418], [5.887, 3.952, 22.121], [7.637, 1.184, 23.893], [2.386, 2.48, 23.516], [0.636, 10.316, 22.417], [9.389, 3.948, 22.117], [7.639, 5.064, 22.398], [0.639, 1.183, 23.893], [4.134, 8.868, 23.936], [9.445, 0.999, 19.714], [4.137, 1.182, 23.892], [2.344, 10.372, 18.327], [4.309, 5.256, 20.054], [7.857, 9.366, 16.37], [4.334, 5.332, 16.887], [5.887, 9.206, 22.129], [7.639, 3.627, 23.931], [5.886, 1.234, 21.934], [5.885, 7.724, 23.507], [2.626, 6.638, 15.072], [7.645, 7.558, 17.228], [9.571, 7.458, 17.973], [4.135, 5.064, 22.399], [2.385, 9.202, 22.125], [7.606, 5.462, 20.392], [9.387, 1.229, 21.935], [0.776, 7.794, 19.78], [7.634, 6.429, 23.871], [9.805, 10.358, 17.965], [2.292, 1.379, 19.698], [0.605, 5.283, 20.239], [5.581, 0.17, 18.212], [4.135, 3.625, 23.932], [0.723, 4.137, 18.474], [4.159, 9.355, 18.597], [5.962, 6.66, 19.786], [9.098, 4.753, 14.975], [6.271, 8.394, 13.533], [5.827, 7.426, 15.065], [5.445, 9.959, 13.814], [0.657, 8.414, 16.154], [6.956, 1.437, 15.713], [0.701, 8.232, 10.995], [4.105, 2.474, 19.785], [0.373, 5.135, 16.596], [3.549, 9.411, 15.823], [7.549, 3.917, 18.14], [7.606, 7.765, 19.378], [8.355, 6.332, 15.775], [10.326, 5.275, 10.719], [3.431, 0.094, 14.5], [3.909, 0.975, 12.103], [1.683, 1.063, 14.276], [10.456, 3.313, 14.623], [8.488, 0.617, 16.482], [5.576, 7.528, 12.041], [7.927, 4.351, 13.51], [4.234, 7.871, 20.058], [0.866, 6.653, 15.564], [6.86, 3.01, 19.592]]}, "structure_after_r2SCAN": {"cell_angstrom": [10.5, 10.5, 29.0], "elements": "O Si O Si O O Si Si O Si O Si O O O O Si O O O O Si Si O O O Si O O O O O Si O O O O Si O O O O Si O O Si Si Si O O O Si O O Si O O O O O O Si Si O O O O O Si Si Si Si O Hf O O Hf O O O Hf Hf O O O Hf O Hf O Hf O O Hf O O O O Hf O O O O O Hf Hf O O Hf Hf O O Hf Hf O Hf O O Hf O O O O O O O O Hf O Hf O Hf O O O O O O Hf O O O Hf Hf Hf Nb Nb O O O O Li O O O Nb O O Li Nb O O O Nb O O O Nb O", "tags": "001110000111110001010111100110010101011101101011111100110110000000000011112222222112121111212222121111112121222222222121111222211122121211112111111111111111111111111111", "positions_angstrom": [[10.264, 2.8, 5.337], [2.263, 7.018, 6.882], [8.103, 3.744, 15.928], [8.271, 9.42, 11.152], [3.841, 6.324, 10.748], [3.798, 2.827, 8.127], [10.419, 5.594, 7.377], [8.931, 3.667, 5.846], [3.517, 6.931, 5.879], [5.676, 2.348, 15.442], [5.718, 1.14, 10.208], [3.062, 3.126, 9.508], [6.073, 2.425, 12.368], [4.362, 9.411, 10.322], [2.628, 7.058, 8.462], [5.298, 7.05, 7.703], [6.586, 6.3, 8.295], [4.328, 1.534, 15.029], [7.691, 7.498, 8.36], [8.832, 6.158, 10.42], [1.378, 5.684, 6.699], [0.267, 1.681, 13.909], [5.377, 6.154, 11.148], [9.095, 2.685, 9.918], [10.358, 0.62, 10.114], [4.754, 1.205, 6.185], [3.985, 2.627, 6.522], [6.897, 9.25, 10.343], [9.661, 0.652, 14.607], [5.816, 10.239, 8.156], [1.142, 0.468, 5.968], [5.628, 2.813, 17.023], [9.658, 3.0, 8.408], [3.122, 9.156, 12.89], [2.437, 2.69, 5.974], [4.112, 3.15, 10.744], [10.167, 6.987, 8.154], [6.397, 3.853, 13.057], [2.35, 4.555, 9.488], [5.655, 5.006, 12.251], [7.506, 3.908, 5.06], [1.913, 9.895, 10.781], [5.71, 10.107, 9.734], [3.308, 9.922, 7.278], [10.355, 1.967, 12.34], [5.055, 7.336, 6.115], [1.327, 0.403, 9.634], [9.018, 7.246, 9.327], [6.18, 5.82, 9.792], [8.34, 0.522, 11.473], [9.373, 8.689, 10.183], [4.95, 1.929, 11.359], [1.452, 8.335, 6.374], [1.031, 9.946, 8.374], [2.483, 6.173, 9.863], [2.198, 1.751, 9.739], [5.306, 8.948, 5.892], [1.259, 6.661, 10.721], [5.78, 3.681, 14.537], [5.923, 6.235, 5.25], [10.247, 4.506, 8.56], [1.723, 9.815, 6.952], [6.281, 4.722, 5.821], [6.855, 5.044, 7.31], [4.933, 3.802, 5.893], [8.547, 2.899, 7.229], [9.44, 5.187, 6.156], [0.447, 2.175, 7.822], [0.943, 2.064, 6.253], [4.836, 10.209, 6.85], [3.361, 9.883, 11.482], [9.486, 1.562, 11.035], [7.477, 0.023, 19.638], [0.578, 8.758, 17.438], [0.488, 6.25, 23.207], [0.483, 8.692, 23.269], [9.238, 2.304, 22.846], [2.234, 6.299, 21.248], [3.984, 6.249, 23.206], [2.235, 1.052, 21.264], [2.234, 7.545, 22.838], [3.822, 3.804, 17.81], [2.196, 2.613, 17.456], [9.234, 9.024, 21.455], [8.173, 8.748, 12.638], [5.737, 2.304, 22.846], [3.923, -0.14, 19.625], [5.706, 1.122, 19.141], [10.364, 5.865, 13.447], [2.334, 6.565, 19.175], [5.732, 6.303, 21.248], [2.222, 5.076, 17.864], [0.487, 4.887, 21.73], [2.235, 3.77, 21.449], [7.486, 8.692, 23.27], [0.485, 3.449, 23.265], [8.418, 1.748, 17.373], [9.235, 7.548, 22.839], [6.527, 5.441, 17.405], [5.346, 7.662, 17.289], [2.57, 7.576, 17.263], [9.196, 4.642, 18.003], [0.256, 2.313, 18.998], [9.246, 6.416, 19.13], [3.985, 10.139, 21.746], [0.458, 10.355, 19.629], [9.238, 6.3, 21.252], [4.063, 6.851, 15.782], [7.486, 10.14, 21.749], [5.737, 3.775, 21.451], [7.486, 1.007, 23.223], [2.236, 2.302, 22.847], [0.485, 10.139, 21.747], [9.239, 3.77, 21.447], [7.488, 4.886, 21.728], [0.488, 1.005, 23.223], [3.983, 8.69, 23.267], [9.252, 0.864, 19.107], [3.986, 1.004, 23.222], [2.14, 10.196, 17.69], [4.187, 5.091, 19.431], [7.634, 9.143, 15.578], [4.184, 5.047, 16.26], [5.736, 9.028, 21.459], [7.489, 3.449, 23.261], [5.736, 1.056, 21.264], [5.734, 7.546, 22.838], [2.622, 6.568, 14.405], [7.457, 7.364, 16.594], [9.402, 7.379, 17.326], [3.985, 4.886, 21.73], [2.234, 9.025, 21.456], [7.461, 5.174, 19.648], [9.236, 1.051, 21.266], [0.608, 7.63, 19.136], [7.483, 6.252, 23.201], [9.565, 10.124, 17.379], [2.128, 1.192, 19.066], [0.508, 5.122, 19.597], [5.483, -0.03, 17.561], [3.984, 3.447, 23.263], [0.619, 3.955, 17.824], [3.993, 9.211, 17.909], [5.77, 6.552, 19.14], [9.104, 4.571, 14.643], [6.484, 8.41, 13.507], [5.896, 7.204, 14.847], [5.471, 9.878, 13.641], [0.547, 8.32, 15.452], [6.934, 1.349, 15.204], [0.723, 8.354, 10.729], [3.99, 2.304, 19.201], [0.332, 5.201, 16.016], [3.634, 9.303, 15.623], [7.466, 3.843, 17.857], [7.477, 7.563, 18.793], [8.365, 6.24, 15.162], [10.279, 5.746, 11.41], [3.464, 0.001, 14.29], [3.868, 0.872, 12.048], [1.713, 0.92, 14.1], [10.528, 3.096, 14.627], [8.388, 0.398, 15.932], [5.776, 7.491, 12.037], [8.007, 4.068, 13.155], [4.026, 7.717, 19.432], [0.843, 6.582, 14.835], [7.045, 2.682, 19.249]]}, "run_times": ["melt and quench of 2 cells with the learned potential PET-MAD, 64 runs (168 atoms): 2,368 to 6,025 s each on 4 vCPUs (AMD EPYC, Intel Xeon).", "r²SCAN relaxation, 128 runs (168 atoms): 86 to 1,017 s each on 16 vCPUs (AMD EPYC, Intel Xeon).", "HSE06 single point, 4 runs (168 atoms): 381 to 480 s each on 16 vCPUs (AMD EPYC)."]}